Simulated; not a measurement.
{"formula": "VSb(PO4)2", "space_group": "P2_1/m", "property": "dielectric response", "method": {"name": "r²SCAN+U (U = 1 eV on V) finite displacements for the vibrations and the Born charges, by forces and Berry phases, and HSE06 perturbation theory for the electronic permittivity, at 0 K, in its magnetic order", "program": "dft", "known_error": "In our tests of this method on magnetic insulators in which HSE06 gave a value, most of them with a U, the electronic permittivity was typically 5% from the measured one (12 crystals, whose mean errors reached 10%), and the static one typically 7% (15, many measured at room temperature, whose mean errors reached 21%)."}, "notes": ["Perturbation theory here doesn't take r²SCAN with spin, so the electronic permittivity is HSE06's, on the same structure.", "The indices and the reflectance, at normal incidence, hold well below the gap and above the vibrations, and the polarisability is by Clausius and Mossotti's relation. A single permittivity is a mean over directions, and the single index and the reflectance follow from the mean electronic permittivity. The principal indices are listed lowest first, and the birefringence is their spread.", "Tensors have x along a and y in the plane of a and b, and a Born tensor is that of the atom at its site's listed position, with a row for each direction of the field. An element's sites are numbered in the structure's order.", "The listed frequencies are harmonic, at Γ and transverse, with each degenerate set given once. Stability away from Γ wasn't calculated.", "The values leave out spin–orbit coupling.", "The remaining notes are on the crystal's structure and ground state.", "In our tests on oxides, the gap in r²SCAN with a U missed measured ones by 0.5 eV on average, and was about as often too wide as too narrow.", "r²SCAN+U can choose the wrong magnetic order, or give one to a crystal that really has none."], "structure": {"cell": {"a": 4.904, "b": 5.867, "c": 11.098, "beta": 102.43}, "sites": [["V", "2e", 0.0508, 0.25, 0.3063], ["Sb", "2e", 0.4999, 0.25, 0.7821], ["P", "2e", 0.5435, 0.25, 0.1244], ["P", "2e", 0.8989, 0.25, 0.5759], ["O", "2e", 0.2198, 0.25, 0.6199], ["O", "2e", 0.2688, 0.25, 0.1653], ["O", "2e", 0.5213, 0.25, 0.9886], ["O", "2e", 0.8221, 0.25, 0.4373], ["O", "4f", 0.2217, 0.5394, 0.3672], ["O", "4f", 0.2643, 0.5489, 0.8085]], "relaxed_in": "r²SCAN+U (U = 1 eV on V)", "starting_structure": "a calculated one from the Materials Project"}, "values": {"static_permittivity": 10.4, "electronic_permittivity": 3.34, "ionic_permittivity": 7.02, "refractive_index": 1.83, "principal_refractive_indices": [1.734, 1.84, 1.905], "birefringence": 0.171, "reflectance_below_the_gap": 0.086, "electronic_polarisability_Å3_per_formula_unit": 16.3, "static_permittivity_tensor": [[7.84, 0, -2.72], [0, 13.4, 0], [-2.72, 0, 9.88]], "electronic_permittivity_tensor": [[3.07, 0, -0.14], [0, 3.63, 0], [-0.14, 0, 3.32]], "born_charges_e": [{"site": "V", "mean": 3.65, "tensor": [[3.36, 0, -0.04], [0, 4.49, 0], [-0.37, 0, 3.1]]}, {"site": "Sb", "mean": 4.42, "tensor": [[3.59, 0, -0.59], [0, 4.8, 0], [-0.45, 0, 4.86]]}, {"site": "P1", "mean": 3.82, "tensor": [[3.21, 0, -0.09], [0, 3.61, 0], [-0.19, 0, 4.64]]}, {"site": "P2", "mean": 4.0, "tensor": [[3.56, 0, -0.32], [0, 4.22, 0], [0.23, 0, 4.22]]}, {"site": "O1", "mean": -1.84, "tensor": [[-2.36, 0, -0.93], [0, -1.13, 0], [-1.29, 0, -2.02]]}, {"site": "O2", "mean": -1.86, "tensor": [[-2.48, 0, 0.87], [0, -1.43, 0], [0.98, 0, -1.68]]}, {"site": "O3", "mean": -2.0, "tensor": [[-0.89, 0, 0.46], [0, -1.06, 0], [0.62, 0, -4.04]]}, {"site": "O4", "mean": -1.8, "tensor": [[-1.27, 0, 0.47], [0, -1.1, 0], [0.43, 0, -3.03]]}, {"site": "O5", "mean": -2.12, "tensor": [[-1.66, -0.06, 0.58], [-0.25, -3.19, -0.59], [0.44, -0.4, -1.5]]}, {"site": "O6", "mean": -2.08, "tensor": [[-1.7, 0.41, -0.49], [0.66, -3.01, -0.31], [-0.42, -0.34, -1.53]]}], "infrared_active_frequencies_cm-1": [119, 121, 158, 165, 176, 190, 196, 232, 239, 262, 285, 319, 327, 358, 359, 378, 450, 468, 508, 514, 525, 526, 556, 630, 663, 851, 897, 900, 957, 990, 1082, 1149, 1274], "permittivity_that_each_adds": [0.71, 1.48, 0.11, 0.26, 0.13, 0.67, 0.12, 0.02, 0.17, 0.39, 0.06, 0.35, 0.35, 0.32, 0.37, 0.09, 0.18, 0.05, 0.07, 0.01, 0.16, 0.02, 0.01, 0.14, 0.03, 0.11, 0.2, 0.05, 0.03, 0.11, 0.04, 0.22, 0.01], "other_optical_frequencies_cm-1": [51, 80, 106, 142, 143, 153, 184, 195, 198, 219, 224, 239, 242, 261, 323, 338, 359, 361, 382, 451, 460, 486, 542, 545, 555, 571, 633, 668, 854, 906, 908, 959, 996, 1073, 1124, 1186], "highest_polar_longitudinal_frequency_cm-1": 1303}, "ground_state": {"method": "r²SCAN+U", "program": "dft", "energy_above_hull_meV_per_atom": 79, "magnetic_order": "antiferromagnetic"}, "notes_on_the_results": {"notes": ["Of the 7.02 that the ions add to the mean permittivity, 1.48 comes from the vibration at 121 cm⁻¹ (kinetic energy 43% Sb, 38% O and 13% V), 0.71 from that at 119 cm⁻¹ (43% Sb, 36% O and 12% V) and 0.67 from that at 190 cm⁻¹ (84% O and 15% Sb). The polar vibrations' mean frequency, weighted by what each adds and taken over inverse squares, is 180 cm⁻¹.", "The lowest optical vibration's kinetic energy is 37% Sb, 35% O, 15% P and 13% V, and the highest one's 59% O and 41% P.", "The structure's symmetry forbids piezoelectricity.", "For comparison, the crystal was relaxed again and calculated wholly in PBEsol, with a U of 2.4 eV on V. Its volume there is 0.1% larger. Its gap on the k-mesh is then 1.59 eV. That gives a mean electronic permittivity of 3.85 and a static one of 11.5, with the lowest vibration at 54 cm⁻¹. That relaxation, and any run in PBEsol with phonons or Berry phases, count in this record's times, but not in its values."]}, "run_times": {"this_property": ["r²SCAN+U finite-difference Γ-point phonons with their ground state (24 atoms, 48 k-points, spin-polarised): 33 min on 16 vCPUs (Intel Xeon).", "r²SCAN+U single point with Berry-phase polarisation, 45 runs (24 atoms, 90 k-points, spin-polarised): 15 s to 1.9 min each on 16 vCPUs, summing to 39 min.", "HSE06 single point (24 atoms, 16 k-points, spin-polarised): 8.0 min on 16 vCPUs (Intel Xeon).", "HSE06 DFPT permittivity and Born charges with their ground state (24 atoms, 16 k-points, further k-points of its own for the field's response, spin-polarised): 13 min on 32 vCPUs (Intel Xeon).", "PBEsol+U single point, 4 runs (24 atoms, spin-polarised): from 18 s (24 k-points, light settings) to 50 s (36 k-points) on 4 vCPUs (Intel Xeon), summing to 2.0 min.", "PBEsol+U single point (24 atoms, 140 k-points, spin-polarised): 17 s on 16 vCPUs (AMD EPYC).", "PBEsol+U search for the lowest filling of the orbitals, 2 runs (24 atoms, 12 k-points, spin-polarised, light settings): 20 to 82 s each on 4 vCPUs (Intel Xeon).", "PBEsol+U relaxation (24 atoms, 36 k-points, spin-polarised, 8 steps): 24 s on 16 vCPUs (Intel Xeon).", "PBEsol+U single point with band energies, 3 runs (24 atoms, 140 k-points, spin-polarised): from 55 s (bands at 21 k-points) to 2.1 min (bands at 92 k-points) on 16 vCPUs (Intel Xeon), summing to 4.2 min.", "PBEsol+U DFPT Γ-point phonons, permittivity and Born charges with their ground state (24 atoms, 48 k-points, further k-points of its own for the field's response, spin-polarised): 2.2 min on 16 vCPUs (AMD EPYC).", "Together these used 30 vCPU-hours."]}}